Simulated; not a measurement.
{"formula": "LaYSe2", "space_group": "R3m", "property": "band gap", "method": {"name": "HSE06, without phonons or spin–orbit coupling", "program": "dft", "known_error": "In our tests HSE06 closed several narrow gaps, of up to 0.3 eV, and an optical one of 0.75 eV. A zero can also be false where the real crystal has a lower symmetry."}, "notes": ["The calculation keeps the crystal's symmetry, so it could miss a gap that needs orbitals or charges to order, or atoms to pair."], "structure": {"cell": {"a": 4.078, "c": 21.791}, "sites": [["La", "3a", 0, 0, 0], ["Y", "3a", 0, 0, 0.1762], ["Se", "3a", 0, 0, 0.5805], ["Se", "3a", 0, 0, 0.7619]], "relaxed_in": "r²SCAN+rVV10", "starting_structure": "a calculated one from the Alexandria database"}, "values": {"band_gap_eV": 0.0}, "ground_state": {"method": "r²SCAN+rVV10", "program": "dft", "energy_above_hull_meV_per_atom": 34, "band_gap_eV": 0.0, "magnetic_order": "none"}, "notes_on_the_results": {"notes": ["The valence and conduction bands overlap, by at least 0.43 eV.", "The remaining notes are on the crystal's structure and ground state.", "The crystal lies 34 meV per atom above another structure of this formula, one built by analogy with a form of LaErSe₂, in space group R-3m."]}, "run_times": {"this_property": ["HSE06 single point with band energies (4 atoms, 196 k-points, bands at 5 k-points): 25 s on 16 vCPUs (AMD EPYC)."]}}